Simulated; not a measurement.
{"formula": "CaO", "space_group": "Fm-3m", "property": "electronic permittivity and Born charges", "method": {"name": "HSE06 perturbation theory, with the ions held, on the structure from r²SCAN", "program": "dft", "known_error": "In our tests of HSE06 on 19 crystals without moments, the electronic permittivity was typically 2% from the measured one, and at worst 35% too low."}, "notes": ["The indices and the reflectance, at normal incidence, hold well below the gap and above the vibrations, and the polarisability is by Clausius and Mossotti's relation.", "The structure's stability wasn't tested in HSE06.", "The remaining notes are on the crystal's structure and ground state.", "The gap in r²SCAN is typically 20 to 30% too narrow, by our tests."], "structure": {"cell": {"a": 4.795}, "sites": [["Ca", "4a", 0, 0, 0], ["O", "4b", 0.5, 0.5, 0.5]], "relaxed_in": "r²SCAN", "starting_structure": "a measured one from the Crystallography Open Database"}, "values": {"electronic_permittivity": 3.34, "refractive_index": 1.83, "principal_refractive_indices": [1.828, 1.828, 1.828], "birefringence": 0.0, "reflectance_below_the_gap": 0.086, "electronic_polarisability_Å3_per_formula_unit": 2.88, "electronic_permittivity_tensor": [[3.34, 0, 0], [0, 3.34, 0], [0, 0, 3.34]], "born_charges_e": [{"site": "Ca", "mean": 2.3}, {"site": "O", "mean": -2.3}]}, "measured": ["The measured electronic permittivity is 3.27 (quoted by Riemelmoser et al., Nature Communications, 2026).", "The measured refractive index is 1.837, for light of 589 nm (quoted by Swanson and Tatge, 1953).", "An index that is measured with visible or near-infrared light lies above its long-wavelength limit, and the more so the nearer the light is to the gap.", "Measured: electronic permittivity 3.28 (square of refractive index, labelled sodium D line).", "Measured: electronic permittivity 3.4 (square of refractive index).", "Measured: electronic permittivity 3.3 (rock-salt).", "Measured: refractive index 1.837 (single crystal, at 589 nm, 298 K).", "Measured: refractive index 1.837 (at 600 nm).", "Measured: refractive index 1.837 (lime, cubic, at 589 nm)."], "ground_state": {"method": "r²SCAN", "program": "dft", "energy_above_hull_meV_per_atom": 0, "magnetic_order": "none"}, "run_times": {"this_property": ["HSE06 single point (2 atoms, 5×5×5 k-mesh): 3 s on 16 vCPUs (Intel Xeon).", "HSE06 DFPT permittivity and Born charges with their ground state (2 atoms, 5×5×5 k-mesh, 6×6×6 k-mesh for the field's response in a reduced basis, 4×4×4 k-mesh for the exact exchange in that response): 13 s on 16 vCPUs (Intel Xeon).", "Together these used 4.3 vCPU-minutes."]}}